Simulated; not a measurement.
{"formula": "HfGaSn", "space_group": "Cmcm", "property": "electric field gradients and quadrupole couplings", "method": {"name": "r²SCAN", "program": "dft", "known_error": "In our tests on 74 crystals, 83 quadrupole couplings of various elements lay typically 10% from the measured ones, and within 25% four times in five, though small ones can be far off."}, "notes": ["The gradients are for atoms at rest. Vzz is the tensor's principal value of largest size. A coupling is the size of eQVzz/h, for the isotope's tabulated quadrupole moment Q (Stone, IAEA, INDC(NDS)-0833, 2021).", "Spin–orbit coupling is left out, which can move the gradients at and beside Hf and Sn. In our tests it moved some heavy elements' by next to nothing, and Bi's in Bi₂Se₃ by over half.", "The remaining notes are on the crystal's structure and ground state.", "r²SCAN puts grey tin, the reference for Sn, about 0.1 eV per atom too far below white tin, the metal (against the real difference in Mehl et al., arXiv:2010.07168). So a metal's formation energy can be about 0.1 eV too high for each Sn atom, as our fit to measured intermetallics also finds, with a wide scatter. That changes its energy above the hull only where elemental Sn is a competing phase."], "caution": "Some of these results are doubtful; see the notes after them.", "values": {"sites": {"Hf": {"Vzz_1e21_V_per_m2": -7.08, "asymmetry": 0.44, "isotope": "177Hf", "quadrupole_coupling_size_MHz": 577, "highest_NQR_line_MHz": 121}, "Ga": {"Vzz_1e21_V_per_m2": 6.56, "asymmetry": 0.63, "Vzz_axis": "along b", "isotope": "69Ga", "quadrupole_coupling_size_MHz": 27.1, "highest_NQR_line_MHz": 14.4}, "Sn": {"Vzz_1e21_V_per_m2": -11.9, "asymmetry": 0.28}}}, "structure": {"cell": {"a": 4.105, "b": 14.692, "c": 4}, "sites": [["Hf", "4c", 0, 0.0913, 0.25], ["Ga", "4c", 0, 0.4451, 0.25], ["Sn", "4c", 0, 0.7519, 0.25]], "relaxed_in": "r²SCAN", "starting_structure": "a calculated one from the Alexandria database"}, "ground_state": {"method": "r²SCAN", "program": "dft", "energy_above_hull_meV_per_atom": 72, "magnetic_order": "none"}, "notes_on_the_results": {"notes": ["By Löwdin's projections, Ga's p orbital along the axis of Vzz holds 0.70 electrons, and the two across it 0.83 each on average. These counts move charge from anions to cations, so they compare only between sites with like neighbours, and to about 0.03 electron. In our tests an imbalance of under 0.2 electron followed the gradient poorly.", "At Hf and Sn, a coarser mesh of k-points may change the gradient by up to a quarter, or by 0.04 × 10²¹ V/m² where it is small."]}, "run_times": {"this_property": ["r²SCAN single point with electric field gradients (6 atoms, 3,234 k-points): 20 s on 16 vCPUs (AMD EPYC).", "r²SCAN single point with electric field gradients (6 atoms, 1,584 k-points): 44 s on 4 vCPUs (AMD EPYC).", "r²SCAN single point (6 atoms, 792 k-points): 34 s on 4 vCPUs (AMD EPYC).", "Together these used 11 vCPU-minutes."]}}